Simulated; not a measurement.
{"formula": "Zr2Br3Cl3", "space_group": "P-62m", "property": "relaxed structure and formation energy", "method": {"name": "r²SCAN+rVV10", "program": "dft", "known_error": "On crystals of molecules or chains in our tests, it missed measured formation enthalpies by 0.07 eV per atom and volumes by 3% on average. Its competing phases and elements may have used any of our builds. Put on one zero, their energies agreed within 0.13 meV per atom in nine of ten, but about one magnetic run in fifty ended in another state."}, "notes": ["A learned potential took the relaxation's first steps, and DFT finished it. No distortion of lower symmetry was looked for, except any that an order of spins or orbitals brings, so the crystal may be unstable against one.", "The hull is built from a list of measured and predicted phases of these elements, in the same method. Most of those were relaxed by a learned potential and then loosely by DFT, which in a few left the potential's cell as it was.", "In our tests the cohesive energies of 22 transition metals missed by 0.4 eV per atom on average, and a compound carries its elements' errors in proportion.", "The formation energy is relative to ω-Zr (lower in r²SCAN+rVV10 than its usual form), solid Br₂ and Cl₂ molecules.", "Our list of phases has no other structure of this formula, so none was compared."], "caution": "Some of these results are doubtful; see the notes after them.", "structure": {"cell": {"a": 6.585, "c": 6.156}, "sites": [["Zr", "2e", 0, 0, 0.2638], ["Br", "3f", 0.3295, 0, 0], ["Cl", "3g", 0.6851, 0, 0.5]], "relaxed_in": "r²SCAN+rVV10", "before_relaxation": {"source": "a calculated one from the Open Quantum Materials Database", "space_group": "P-62m", "cell": {"a": 6.905, "c": 6.169}, "sites": [["Zr", "2e", 0, 0, 0.2563], ["Br", "3f", 0.3201, 0, 0], ["Cl", "3g", 0.6998, 0, 0.5]]}}, "values": {"formation_energy_eV_per_atom": -1.845, "energy_above_hull_meV_per_atom": 11, "cohesive_energy_eV_per_atom": 4.39, "band_gap_eV": 0.41, "gap_is_direct": false, "least_direct_gap_eV": 0.58, "density_g_per_cm3": 3.8, "volume_Å3_per_atom": 28.89, "magnetic_order": "none", "dimensions_of_bonding": 1, "is_polar": false, "nearest_neighbours_Å": {"Zr–Cl": 2.53, "Zr–Br": 2.71}, "neighbours": {"Zr": "3 Cl at 2.53 Å, 3 Br at 2.71 Å and 2 Zr at 2.91 and 3.25 Å [ZrCl₃Br₃ octahedron]", "Br": "2 Zr at 2.71 Å (74° apart)", "Cl": "2 Zr at 2.53 Å (70° apart)"}, "lowest_mixture_of_other_formulas": [{"formula": "ZrBr3", "space_group": "Pmmn", "share_of_atoms": 0.455, "formation_energy_eV_per_atom": -1.587}, {"formula": "Zr3BrCl7", "space_group": "P3m1", "share_of_atoms": 0.375, "formation_energy_eV_per_atom": -2.043, "structure_is_from": "Alexandria"}, {"formula": "ZrCl4", "space_group": "P2/c", "share_of_atoms": 0.171, "formation_energy_eV_per_atom": -2.161, "structure_is_from": "the Materials Project"}], "energy_above_that_mixture_meV_per_atom": 11}, "notes_on_the_results": {"notes": ["With a gap as narrow as this crystal's, r²SCAN+rVV10 can put the wrong valley lowest, as it does in Ge.", "Through its 3 Br and 3 Cl, Zr shares faces with 2 Zr.", "The strongest bonds, judged by their lengths, form chains, and the shortest contact between those is Br–Br at 3.82 Å.", "No lower state came from starting with parallel or opposed spins.", "The band gap is indirect, from L to M. The least direct gap lies at L.", "In r²SCAN+rVV10, a gap as narrow as this crystal's is often half the real one, or less."]}, "run_times": {"relaxation_and_ground_state": ["The learned potential PET-MAD, first guess at the structure, which DFT may not use (8 atoms): 15 s on 4 vCPUs (AMD EPYC).", "r²SCAN+rVV10 single point, 9 runs (8 atoms): from 8 s (5×5×5 k-mesh, light settings) to 28 s (4×4×4 k-mesh, spin-polarised) on 4 vCPUs (Intel Xeon), summing to 2.1 min.", "r²SCAN+rVV10 single point, 4 runs (16 atoms, spin-polarised, light settings): from 8 s (90 k-points) to 16 s (75 k-points) on 16 vCPUs, summing to 43 s.", "r²SCAN+rVV10 relaxation (8 atoms, 5×5×5 k-mesh, 9 steps): 33 s on 4 vCPUs (Intel Xeon).", "r²SCAN+rVV10 relaxation (8 atoms, 8×8×8 k-mesh, 9 steps): 16 s on 16 vCPUs (AMD EPYC).", "r²SCAN+rVV10 single point with band energies, 2 runs (8 atoms, 5×5×5 k-mesh): 12 s (bands at 10 k-points) and 22 s (bands at 68 k-points) on 4 vCPUs (Intel Xeon).", "Together these used 29 vCPU-minutes."]}}